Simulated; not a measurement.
{"formula": "Sr3Pd2Ag7", "space_group": "R-3m", "property": "optical response and colour of a metal", "method": {"name": "r²SCAN", "program": "dft", "known_error": "In our tests on 21 metals, its reflectance near 633 nm missed the measured one by 4 percentage points in the median, but by 19 to 28 in copper, TiN and AuAl₂, and in an earlier test by 38 in VN."}, "notes": ["The spectrum is that of independent particles, without local fields or spin–orbit coupling. The free electrons' damping isn't calculated, but taken as 0.1 eV. The transitions between bands are smeared by 0.1 eV, and their lifetimes, which would smooth peaks and dips, are left out.", "A reflectance is a flat surface's at normal incidence, and the colour is that of its mirror reflection in daylight. They and ε are means over polarisations. The film is free-standing and has that mean ε, and the sunlight is AM1.5G. The sphere is far smaller than the wavelength, and a value for a range is a mean over photon energy.", "r²SCAN puts the filled d bands of Ag too high, so any transitions from them begin too low, in a true metal by some tenths of an eV.", "The lowest plasmon is taken as the first energy at which ε₁ rises through zero with an ε₂ under 2, or under 5 if that zero is sharp. The strongest peak of energy loss can lie far higher. Over 8 eV ε₁ often grazes zero, so the plasmon can be many eV wide, and another zero could have counted. Its energy hasn't been tested against measurement."], "structure": {"cell": {"a": 5.69, "c": 28.12}, "sites": [["Sr", "3a", 0, 0, 0], ["Sr", "6c", 0, 0, 0.1394], ["Pd", "6c", 0, 0, 0.3329], ["Ag", "3b", 0, 0, 0.5], ["Ag", "18h", 0.1663, 0.8337, 0.2529]], "relaxed_in": "r²SCAN", "starting_structure": "a calculated one from the Alexandria database"}, "values": {"unscreened_plasma_energy_of_free_electrons_eV": 4.5, "polarisation_of_plasmon_and_onset": "none, as they are those of the mean ε", "lowest_plasmon_eV": 8.28, "interband_onset_eV": null, "reflectance_percent": {"450 nm": 50, "550 nm": 52, "633 nm": 66, "650 nm": 69}, "permittivity_at_633_nm": {"ε1": -7.9, "ε2": 7.0}, "interband_ε2": {"0.5 eV": 75, "0.75 eV": 49, "1 eV": 31, "1.25 eV": 19, "1.5 eV": 12, "2 eV": 6.7, "3 eV": 6.1, "5 eV": 3.2}, "plasmonic_quality_−ε1/ε2_at_633_nm": 1.1, "colour_CIELAB": {"L*": 79, "a*": 8, "b*": 5, "C*": 10}, "sunlight_absorbed_by_an_opaque_piece_percent": 32, "daylight_through_a_10_nm_film_percent": 48, "width_of_hyperbolic_range_eV": 0.0, "absorption_of_a_small_sphere_in_water_um2_per_um3": {"400 to 700 nm": 35, "700 to 1350 nm": 4.7}, "mean_interband_ε2_from_800_to_2500_nm": 34}, "ground_state": {"method": "r²SCAN", "program": "dft", "energy_above_hull_meV_per_atom": 55, "magnetic_order": "none"}, "notes_on_the_results": {"notes": ["The mean ε₁ first rises through zero at 4.85 eV, but with an ε₂ of 3.1 that is too damped to count as a plasmon. With such a loss a zero counts only if its width is under a fifth of its energy, and this one's width is 2.76 eV. The lowest zero that is sharp, or has little loss, is the plasmon at 8.28 eV. By axis, the lowest plasmons are: none under 8 eV (a zero at 4.75 eV is too damped) across c and 7.71 eV (a zero at 5.68 eV is too damped) along c.", "The mean ε₂ of the transitions between bands is already over 1 at 0.3 eV, the lowest energy that is looked at, so no onset is given. A clear window, in which it stays under 1 just above the plasmon, is looked for only where the plasmon lies under 5 eV.", "At 633 nm, depending on the polarisation, it reflects 64% across c and 71% along c, a contrast of 7 points.", "Between 0.5 and 5 eV, a small sphere of it in water absorbs with its most prominent peak at 4.28 eV, where its cross-section for each volume is 87 μm² per μm³ and ε is −1.7 + 3.0i for the polarisation that absorbs most. The sphere's plasmon needs ε₁ near −3.5 and a small ε₂.", "From 6.19 eV to 7.21 eV, ε₁ is negative for one polarisation and positive for another, and that is the widest of several such stretches. But to count as hyperbolic it has to be larger in size than ε₂ in both, and no such range is 0.05 eV wide. Within that stretch it comes nearest at 6.86 eV, where ε is −0.24 + 3.0i across c and 0.23 + 2.7i along c."]}, "run_times": {"this_property": ["r²SCAN single point with independent-particle optics (12 atoms, 256 k-points, 201 bands, k·p interpolation between the k-points): 2.9 min on 4 vCPUs (Intel Xeon)."]}}